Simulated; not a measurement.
{"formula": "BaSi2", "space_group": "Pnma", "property": "surface energy and band edges", "of": {"face": "(0 0 1)", "termination": "Ba, with 2 Si at 0.55 Å beneath it as cut"}, "method": {"name": "r²SCAN on a slab, with HSE06 for the band edges that are marked so", "program": "dft", "known_error": "In our tests on ten faces, ionisation energies were on average 0.4 eV off in HSE06 and 0.8 in r²SCAN, and up to 1.1 and 1.7 too low (MgO), and seven faces' affinities 0.3 and 0.4 eV off on average, and up to 0.9 and 1.2; the surface energy is untested."}, "notes": ["The cut breaks 19.7 Ba–Si (3.45 to 3.71 Å) bonds per nm², for the two new faces together.", "The slab is bare and stoichiometric. A learned potential (PET-OMat) chose its cut and starting positions, from which r²SCAN relaxed it, with its middle held. A reconstruction may have been missed."], "caution": "The crystal's structure or ground state is in some doubt; see the notes after the results.", "structure": {"cell": {"a": 9.019, "b": 6.762, "c": 11.604}, "sites": [["Ba", "4c", 0.0142, 0.25, 0.1922], ["Ba", "4c", 0.3418, 0.25, 0.9047], ["Si", "4c", 0.1981, 0.25, 0.4668], ["Si", "4c", 0.4141, 0.25, 0.5897], ["Si", "8d", 0.1948, 0.0733, 0.6446]], "relaxed_in": "r²SCAN", "starting_structure": "a measured one from the Crystallography Open Database", "slab": {"atoms": 48, "thickness_A": 23.2, "surface_cell": {"a": 6.76, "b": 9.02, "gamma": 90.0}}}, "values": {"surface_energy_J_per_m2": 0.48, "ionisation_energy_eV": 3.07, "electron_affinity_eV": 2.04, "ionisation_energy_hse06_eV": 3.23, "electron_affinity_hse06_eV": 1.95, "gap_at_face_eV": 1.03, "tensile_surface_stress_averaged_over_directions_N_per_m": 0.2, "outer_atoms_move_out_from_slab_middle_A": {"Ba": -0.19}}, "measured": ["The measured electron affinity is 3.2 eV (quoted by Du et al., Journal of Applied Physics, 2014).", "A measured value depends on the face, and on how clean and flat the surface was."], "ground_state": {"method": "r²SCAN", "program": "dft", "energy_above_hull_meV_per_atom": 0, "magnetic_order": "none"}, "notes_on_the_results": {"notes": ["The remaining notes are on the crystal's structure and ground state.", "The crystal's relaxation moved far from the starting structure.", "At its size, the gap in r²SCAN is typically 20 to 40% too narrow, by our tests, and can be under half the real one."]}, "run_times": {"this_property": ["The learned potential PET-OMat, first guess at the structure, which DFT may not use (24 atoms): 10 s on 4 vCPUs (AMD EPYC).", "The learned potential PET-OMat, screening and relaxations of candidate slabs, 4 runs (at most 128 atoms): from 37 s (1 face) to 3.3 min (13 faces) on 16 vCPUs, summing to 6.6 min.", "r²SCAN relaxation in a fixed cell, 8 runs (cell with vacuum): from 20 s (24 atoms, 6 k-points, 5 steps) to 50 s (72 atoms, 4 k-points, 5 steps) on 16 vCPUs (AMD EPYC), summing to 4.5 min.", "r²SCAN single point, 5 runs (24 atoms): from 16 s (3×3×3 k-mesh) to 34 s (9 k-points, cell with vacuum) on 4 vCPUs (AMD EPYC), summing to 1.8 min.", "r²SCAN single point, 10 runs (cell with vacuum): from 15 s (48 atoms, 4 k-points) to 44 s (72 atoms, 6 k-points) on 16 vCPUs (AMD EPYC), summing to 4.2 min.", "r²SCAN single point with band energies, 4 runs (cell with vacuum): from 53 s (48 atoms, 9 k-points, bands at 14 k-points) to 76 s (72 atoms, 6 k-points, bands at 14 k-points) on 16 vCPUs (AMD EPYC), summing to 4.1 min.", "r²SCAN single point with band energies, 2 runs (24 atoms, bands at 1 k-point): 15 s (12 k-points) and 20 s (24 k-points) on 4 vCPUs (AMD EPYC).", "HSE06 single point with band energies (24 atoms, 18 k-points, bands at 2 k-points): 29 s on 32 vCPUs (AMD EPYC).", "HSE06 single point, 4 runs (4 k-points, cell with vacuum): from 1.9 min (24 atoms) to 16 min (48 atoms) on 16 vCPUs (AMD EPYC), summing to 40 min.", "Together these used 16 vCPU-hours.", "These runs were for 4 cuts of its faces together."]}}